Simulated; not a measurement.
{"formula": "GaAmTeO6", "space_group": "P-31c", "property": "magnetic ground state among collinear orders", "method": {"name": "r²SCAN", "program": "dft", "known_error": "On compounds of Ce, Yb and the actinides in our tests, it told rightly whether a magnet has a net moment or is an antiferromagnet in 29 of 41, and gave moments to 30 of 43 that have no magnetic order."}, "notes": ["The moments are spins alone, and a site's is that within a sphere whose radius is about 0.4 of its atom's shortest bond.", "The values with spin–orbit coupling rest on a further run, with no atom moved and the spins started along c. All the others leave it out.", "Nearly all the compounds of Am from which the hull is built are copies of like elements' compounds, so a missing competing phase is likelier than usual.", "A partly filled 5f shell has several states in r²SCAN, and a calculation can end in one that is up to 0.1 eV per atom above the lowest, with another gap and another ranking of the magnetic orders. In our tests against measurement, r²SCAN bound trivalent americium too weakly, by about 0.8 eV for each Am atom, and tetravalent by 0.4. So it can make americium divalent where it really isn't.", "The moments on americium are the spins alone, without the orbital moment. In trivalent americium, the usual kind, the orbital moment cancels the spin, so americium may really have no moment.", "r²SCAN puts the filled 5f levels of americium too high and the empty ones too low, so the real gap may be much wider than r²SCAN's, as it was by 1.5 to 2 eV in our tests of three dioxides.", "With spin–orbit coupling a gap in r²SCAN is usually too narrow, so it needn't be nearer the real one than the gap without."], "caution": "Some of these results are doubtful; see the notes after them.", "values": {"magnetic_order": "ferromagnetic", "kind_of_order_is_decided_in_this_method": false, "net_moment_μB_per_formula_unit": 6.0, "magnetisation_T": 0.6, "site_moments_μB": {"Am": 5.5}, "with_spin_orbit": {"sizes_of_spin_moments_μB": {"Am": 5.33}, "net_spin_moment_μB_per_formula_unit": 5.85}, "without_it_on_the_same_k_points": {"sizes_of_spin_moments_μB": {"Am": 5.5}, "net_spin_moment_μB_per_formula_unit": 6.0}, "list_of_orders_from_another_structure_or_filling": [{"order": "parallel spins", "energy_meV_per_magnetic_atom": 0}, {"order": "spins opposed in half of the Am–Am pairs at 5.10 Å and all at 5.16 Å", "energy_meV_per_magnetic_atom": 0.6}, {"order": "spins opposed in all of the Am–Am pairs at 5.10 Å and half at 5.16 Å", "energy_meV_per_magnetic_atom": 1.2}, {"order": "spins opposed in half of the Am–Am pairs at 5.10 Å and half at 5.16 Å", "energy_meV_per_magnetic_atom": 2.3}]}, "structure": {"cell": {"a": 5.135, "c": 10.201}, "sites": [["Ga", "2c", "1/3", "2/3", 0.25], ["Am", "2b", 0, 0, 0], ["Te", "2d", "2/3", "1/3", 0.25], ["O", "12i", 0.008, 0.3724, 0.6438]], "relaxed_in": "r²SCAN", "starting_structure": "a guess, made by putting other elements into another crystal's structure, with its cell estimated from like compounds, by learned potentials and a fit to DFT's volumes"}, "ground_state": {"method": "r²SCAN", "program": "dft", "energy_above_hull_meV_per_atom": 0}, "notes_on_the_results": {"notes": ["By their coarse meshes of k-points, the list's energies can be several meV off.", "The runs in the list of orders had another structure, spin state or filling of the orbitals than the ground state, so their energies don't measure the coupling of its spins.", "The magnetic order is undecided, since the lowest states are too close to rank with confidence. One of them has opposed spins and no net moment, and the values are for another.", "This is the lowest state found from 16 collinear starts. The list's distances and energies, per Am, are from rougher runs with fewer k-points, on one structure close to the final one. With the two compared states relaxed and with the full k-points, the best other state (spins opposed in all of the pairs at 5.10 Å and half at 5.16 Å) lies 0.7 meV per Am higher. In the rougher runs, an opposed order at +2.3 meV per Am has a gap in r²SCAN that is 0.08 eV wider than parallel spins'. The list leaves out further states, from +2.3 up.", "Parallel spins gain 151 meV per Am on leaving the crystal's symmetry, under which the electrons share a degenerate level's orbitals equally. That comes from filling some of those orbitals rather than others, together with the distortion, and mostly from the filling if the atoms hardly move.", "Spin–orbit coupling, which the search of orders leaves out, splits an f shell's levels by itself, so the real crystal may gain nothing by distorting.", "A distortion to a lower symmetry strains the crystal by up to 1.0% and shifts atoms by up to 0.02 Å, which is averaged out in the structure that is given."]}}